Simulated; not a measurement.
{"formula": "La4ScTe7", "space_group": "Cm", "property": "relaxed structure and formation energy", "method": {"name": "r²SCAN+rVV10", "program": "dft"}, "notes": ["A learned potential took the relaxation's first steps, and DFT finished it. No distortion of lower symmetry was looked for, except any that an order of spins or orbitals brings, so the crystal may be unstable against one.", "The values with spin–orbit coupling rest on a further run, with no atom moved. All the others leave it out.", "The hull is built from a list of measured and predicted phases of these elements, in the same method. Most of those were relaxed by a learned potential and then loosely by DFT, which in a few left the potential's cell as it was.", "In our tests the cohesive energies of 22 transition metals missed by 0.4 eV per atom on average, and a compound carries its elements' errors in proportion.", "The states at the Fermi level are averaged over about 0.1 eV.", "A label such as La1 counts that element's sites, in the structure's order.", "The formation energy is relative to double hcp La, hcp Sc (ferromagnetic in r²SCAN+rVV10, unlike the real metal; the moments lower that metal by about 40 meV per Sc atom) and trigonal Te.", "Our list of phases has no other structure of this formula, so none was compared."], "values": {"formation_energy_eV_per_atom": -1.755, "energy_above_hull_meV_per_atom": 46, "cohesive_energy_eV_per_atom": 4.98, "band_gap_eV": 0.0, "states_at_fermi_level_per_eV_per_atom": 0.19, "unenhanced_sommerfeld_coefficient_mJ_per_K2_per_mol_of_atoms": 0.44, "density_g_per_cm3": 6.05, "volume_Å3_per_atom": 34.17, "magnetic_order": "none", "formation_energy_with_spin_orbit_eV_per_atom": -1.748, "band_gap_with_spin_orbit_eV": 0.0, "states_at_fermi_level_with_spin_orbit_per_eV_per_atom": 0.19, "dimensions_of_bonding": 3, "is_polar": true, "nearest_neighbours_Å": {"Sc–Te": 2.93, "La–Te": 3.12}, "neighbours": {"La1 and La2": "6 Te at 3.12 to 3.24 Å [LaTe₆ octahedron, angles 80 to 106°]", "La3": "8 Te at 3.20 to 3.65 Å", "La4": "7 Te at 3.26 to 3.42 Å", "Sc": "6 Te (3 at 2.93, 1 at 2.97 and 2 at 3.00 Å) [ScTe₆ octahedron, angles 84 to 97°]", "Te1": "1 Sc at 2.93 Å and 3 La (1 at 3.18 and 2 at 3.27 Å)", "Te2": "2 Sc at 3.00 Å and 3 La (1 at 3.23 and 2 at 3.36 Å)", "Te3 and Te5": "5 La at 3.19 to 3.49 Å", "Te4": "2 Sc at 2.93 Å and 3 La (2 at 3.17 and 1 at 3.65 Å)", "Te6": "1 Sc at 2.97 Å and 4 La (2 at 3.24 and 2 at 3.38 Å)", "Te7": "4 La (1 at 3.12, 1 at 3.13 and 2 at 3.20 Å)"}, "lowest_mixture_of_other_formulas": [{"formula": "La2Te3", "space_group": "Pnma", "share_of_atoms": 0.75, "formation_energy_eV_per_atom": -1.885, "structure_is_by_analogy": true}, {"formula": "Sc5Te6", "space_group": "P-3m1", "share_of_atoms": 0.183, "formation_energy_eV_per_atom": -1.443, "structure_is_by_analogy": true}, {"formula": "LaTe", "space_group": "Fm-3m", "share_of_atoms": 0.067, "formation_energy_eV_per_atom": -1.842, "structure_is_from": "the Materials Project"}], "energy_above_that_mixture_meV_per_atom": 46}, "structure": {"cell": {"a": 14.734, "b": 4.395, "c": 13.106, "beta": 104.93}, "sites": [["La", "2a", 0, 0, 0], ["La", "2a", 0.0993, 0, 0.4521], ["La", "2a", 0.3058, 0, 0.2199], ["La", "2a", 0.6996, 0, 0.8188], ["Sc", "2a", 0.8715, 0, 0.5799], ["Te", "2a", 0.0298, 0, 0.7682], ["Te", "2a", 0.2714, 0, 0.6625], ["Te", "2a", 0.3375, 0, 0.9653], ["Te", "2a", 0.4564, 0, 0.4891], ["Te", "2a", 0.6617, 0, 0.0655], ["Te", "2a", 0.728, 0, 0.3739], ["Te", "2a", 0.9646, 0, 0.2258]], "relaxed_in": "r²SCAN+rVV10", "before_relaxation": {"source": "a guess, made by putting other elements into a known structure and scaling its cell", "space_group": "Cm", "cell": {"a": 14.744, "b": 4.377, "c": 13.3, "beta": 105.01}, "sites": [["La", "2a", 0, 0, 0], ["La", "2a", 0.107, 0, 0.4351], ["La", "2a", 0.3032, 0, 0.2048], ["La", "2a", 0.7002, 0, 0.8168], ["Sc", "2a", 0.8782, 0, 0.5792], ["Te", "2a", 0.0346, 0, 0.7773], ["Te", "2a", 0.2641, 0, 0.6566], ["Te", "2a", 0.3382, 0, 0.9582], ["Te", "2a", 0.4759, 0, 0.4915], ["Te", "2a", 0.6618, 0, 0.0581], ["Te", "2a", 0.7346, 0, 0.361], ["Te", "2a", 0.9616, 0, 0.2195]]}}, "notes_on_the_results": {"notes": ["Through its 6 to 8 Te, each La shares faces with 0 to 2 La, edges with 5 to 8 La and 0 to 3 Sc, and corners with 4 to 5 La and 0 to 4 Sc. Through its 6 Te, Sc shares edges with 6 La and 2 Sc, and corners with 7 La.", "No lower state came from starting with parallel or opposed spins.", "Its Fermi level lies about 0.8 eV above a gap of about 0.4 eV, with 1 electron between them for every 12 atoms."], "on_the_method": {"known_error": "On compounds with a large volume per atom in our tests, it missed measured formation enthalpies by 0.06 eV per atom and volumes by 1.7% on average. Its competing phases and elements may have used any of our builds. Put on one zero, their energies agreed within 0.13 meV per atom in nine of ten, but about one magnetic run in fifty ended in another state."}}, "run_times": {"relaxation_and_ground_state": ["The learned potential PET-MAD, first guess at the structure, which DFT may not use (12 atoms): 14 s on 4 vCPUs (AMD EPYC).", "r²SCAN+rVV10 single point (12 atoms, 25 k-points, spin-polarised): 21 s on 4 vCPUs (AMD EPYC).", "r²SCAN+rVV10 single point, 9 runs: from 9 s (12 atoms, 80 k-points, light settings) to 52 s (24 atoms, 40 k-points, spin-polarised, light settings) on 16 vCPUs, summing to 3.6 min.", "r²SCAN+rVV10 relaxation (12 atoms, 120 k-points, 8 steps): 45 s on 16 vCPUs (AMD EPYC).", "r²SCAN+rVV10 single point with band energies (12 atoms, 120 k-points, bands at 168 k-points): 37 s on 16 vCPUs (AMD EPYC).", "r²SCAN+rVV10 single point with density of states (12 atoms, 60 k-points, 480-point k-mesh for the density of states): 25 s on 16 vCPUs (AMD EPYC).", "r²SCAN+rVV10+SOC single point with density of states (12 atoms, 60 k-points, 480-point k-mesh for the density of states): 1.7 min on 16 vCPUs (AMD EPYC).", "Together these used 1.9 vCPU-hours."]}}